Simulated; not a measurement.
{"formula": "CdZnS2", "space_group": "P-4m2", "property": "point defect", "of": {"defect": "Li on Cd's site"}, "method": {"name": "r²SCAN supercell at one k-point, searched from several starting structures in PBEsol, corrected for its size, and set against HSE06's band edges", "program": "VASP 6.6.1, with our DFT code for the band edges and the permittivity, and pydefect 0.10.1 for the correction", "known_error": "Twenty-four acceptors' levels were 0.26 eV from measured ones on average, and mostly too deep, and localised holes were up to 0.8 eV too deep; formation energies were 0.5 eV off for Schottky and Frenkel pairs, nearly all in halides, and a like calculation of neutral oxygen vacancies was 0.8 eV off."}, "notes": ["Charges from +1 to −1 were calculated, in a supercell of 48 atoms whose images lie 10.5 Å apart. There, at one k-point, VASP relaxed eight defect structures with PBEsol, and then, with r²SCAN, the best at each charge that the defect held. A relaxation stops, often at its first step in the second functional, once it is predicted to gain under 4 meV more in the first or 8 meV in the second, and that gain is counted. One that runs out of steps may have up to 50 meV left. The size correction (after Kumagai and Oba) uses a static permittivity of 8.8 to 9.1 by axis.", "The remaining notes are on the crystal's structure and ground state.", "The gap in r²SCAN is typically 20 to 30% too narrow, by our tests."], "caution": "Some of these results are doubtful; see the notes after them.", "values": {"host_band_gap_eV": 2.54, "stable_charges": [1, 0, -1], "transition_levels": [{"charges": "+1/0", "above_valence_band_eV": null, "below_conduction_band_eV": null}, {"charges": "0/-1", "above_valence_band_eV": 0.31, "below_conduction_band_eV": 2.23}], "formation_energy_with_fermi_level_at_valence_band_top_eV": {"+1": 0.98, "0": 1.08, "-1": 1.39}, "formation_energy_with_fermi_level_in_mid_gap_eV": 0.12, "growth_for_these_energies": {"favours_the_defect": "most", "chemical_potentials_from_elements_at_0_K_eV": {"Li": -2.27, "Cd": -1.62}, "in_equilibrium_with": ["the phases into which the crystal would decompose, in its place", "elemental S", "solid ZnS from the Materials Project", "solid Li₂S from the Materials Project"]}, "unpaired_electrons": {"+1": 0, "0": 1, "-1": 0}}, "structure": {"cell": {"a": 3.953, "c": 5.709}, "sites": [["Cd", "1a", 0, 0, 0], ["Zn", "1c", 0.5, 0.5, 0.5], ["S", "2g", 0, 0.5, 0.276]], "relaxed_in": "r²SCAN", "starting_structure": "a calculated one from the Materials Project"}, "ground_state": {"method": "r²SCAN", "program": "our DFT code", "energy_above_hull_meV_per_atom": 20, "magnetic_order": "none"}, "notes_on_the_results": {"notes": ["Aligned by the mean electrostatic potential, HSE06's valence-band top lies 0.42 eV below r²SCAN's, and its conduction-band bottom 0.20 eV above r²SCAN's, whose gap is 1.92 eV with the supercell's settings. Unless it is said below, a deep level stays put while those edges move, so its depth changes by that edge's shift.", "The level (+1/0) isn't settled, since if the localised hole comes out too deep, it comes out too near the valence band. The crossing (+1/−1) doesn't depend on that, and lies 0.21 eV above the valence-band top. At the level (0/−1) the hole is localised on a single S (one with 1 Cd, 1 Li and 2 Zn neighbours), though it is at the point of spreading. Its energy is taken from the orbital that it empties, in the distorted cell with that orbital filled, since r²SCAN would spread it out, and moves with the valence-band top from r²SCAN to HSE06. In our tests holes that spread this far over their neighbours came out 0.2 to 0.3 eV too deep in a cell of the usual size.", "At a charge of −1, it has 4 S at 2.42 to 2.45 Å, where Cd had 4 S at 2.53 Å. At a charge of +1, it has 4 S at 2.30 to 2.44 Å, where Cd had 4 S at 2.53 Å, and lies 0.4 Å off the site, and 2 S atoms have moved 0.9 Å off their sites. At a charge of 0 the defect has the localised hole. 43% of its orbital is on one S, with 21% in all on two more S nearby. The first S's 2 bonds to Zn, of 2.32 Å, lengthen by 0.06 Å, its bond to Li, of 2.45 Å, lengthens by 0.29 Å, and its bond to Cd, of 2.50 Å, lengthens by 0.09 Å. The S moves 0.19 Å relative to those neighbours.", "These energies put the crystal 20 meV per atom above its competing phases, which is within the functional's error, so the chemical potentials are those at which those phases coexist.", "The following capture's numbers are only for information, and aren't settled, since the carrier is loosely trapped, and in GaN such a one's emission came out 0.8 eV too low. At a charge of 0 the defect can capture an electron from the conduction-band bottom, which frees 2.23 eV. The atoms then move, by 2.5 amu^½ Å in mass-weighted distance, and give 0.38 eV to phonons, so the emission peaks at 1.85 eV. Of that relaxation, 0.12 eV is the correction for the cell's size, mostly for the ions' polarisation beyond it. The motion and its forces are only those within the cell. By the forces that set off that motion, the phonons' mean energy is 28 meV, and so the Huang–Rhys factor is 13. That makes the band 0.24 eV wide at half its height in the cold, and 0.34 eV at 300 K. The two states' parabolas cross 2.3 eV up, which is the classical barrier to capture without light. Any error in HSE06's gap passes into these energies.", "These numbers aren't settled, and are only for information. Counted from the valence-band top, the runs put the level (+1/0) at 0.10 eV.", "With the Fermi level less than 1.15 eV below the conduction-band bottom its energy is below zero, so it would form until it had pushed the Fermi level back.", "The charge 0 is stable by only 0.11 eV, which is within this method's error, so it may not be stable at all. This Li has no valence electron left to give once the defect's charge is −1, so at +1 the further holes are on the host's atoms, some of which may have formed a new bond. Only the nearest neighbours are listed, so longer bonds may be left out. HSE06 often makes so wide a gap too narrow, by a few tenths of an eV or, in the widest, by over 2 eV, so levels may lie further from one edge or both than is given, and one just inside the true gap may be missed. The edges' error also passes into the formation energies of charged states, and of those with a shallow or localised carrier.", "The remaining notes are on the crystal's structure and ground state.", "Another structure of this formula, one built by analogy in space group I-42d, lies 12 meV per atom below the crystal."]}, "run_times": {"this_property": ["Our DFT code, r²SCAN single point (4 atoms, 96 k-points): 2 s on 4 vCPUs (Intel Xeon).", "Our DFT code, HSE06 single point (4 atoms, 108 k-points): 6 s on 16 vCPUs (Intel Xeon).", "Our DFT code, r²SCAN single point with band energies (4 atoms, 216 k-points, bands at 4 k-points): 4 s on 4 vCPUs (Intel Xeon).", "Our DFT code, r²SCAN DFPT Γ-point phonons, permittivity and Born charges with their ground state (4 atoms, 150 k-points, 600-point k-mesh for the field's response in a reduced basis): 1.7 min on 4 vCPUs (Intel Xeon).", "pydefect, finite-size charge corrections, 13 runs: 2 to 3 s each on 4 vCPUs, summing to 35 s.", "Its runs, timed or not, include those on the perfect crystal, and any on an element, but not those behind its hull of competing phases."]}}